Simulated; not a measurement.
{"step": "CF2C(O)CC(CF3)O* → CF3C(O)CC(CF)O* + F*", "face": "Rh(100)", "about": "Part of a network of reactions for the thermal atomic layer deposition of Rh on itself. The slab was cut from the crystal at rev-vdW-DF2's lattice (a = 3.811 Å), and is 7.6 Å thick, with its lowest 60% of atoms held. In rev-vdW-DF2 its surface energy is 14% above that of the lowest face that was tried, (111). In rev-vdW-DF2's tests of this slab with Cl, CO and an adatom, a finer k-mesh than the energies' moved an energy of adsorption by up to 0.01 eV (0.6%), a wider cell (where the site was the same) by 0.007 eV (0.4%), and more held layers by 0.02 eV (1.1%), where the percentages are of those energies' mean size.", "method": "Plane-wave PAW DFT in our DFT code. rev-vdW-DF2 made the structures and vibrations, from starts that learned potentials proposed, and r²SCAN+rVV10, optB88-vdW and RPBE are single points on those structures. optB88-vdW is close kin to rev-vdW-DF2, so their agreement shows little, and RPBE has no dispersion, so it binds large fragments too weakly. A star marks what is adsorbed. Each fragment is alone in its cell on a clean face, where a film that grows is crowded and rough. Energies are electronic, with no zero-point energy unless they say so. The slab is Rh125, with its lowest 75 atoms held, in a cell of 1.82 nm² by 25 Å, with a dipole correction. Its k-mesh is 2×2 shifted for structures and 3×3 shifted for energies, which are extrapolated from a Gaussian smearing of 0.2 eV. Each energy had a search for lower electronic states. rev-vdW-DF2's also tested for a magnet, and the other methods have spin only where it found one. Wavenumbers are with the slab held still, so by the reduced mass the stretch of a bond to one of its atoms is too low, by up to about half where that atom is much the lighter. Reactants and products are each at their lowest found, and apart, from runs that aren't among those timed here. Atoms count as bonded within 1.22 times the sum of their covalent radii plus 0.1 Å, and hollows of different stacking aren't told apart.", "search": "The learned potential PET-MAD began 18 scans and 40 guesses with the bonds half made, and refined the lowest, which it also tried at 24 other places. Another learned potential climbed from 32 copies of the lowest tops. DFT tried 2 of the lowest paths, and a lower one may exist. Moves between sites and conformers are taken to be faster than the step. One calculator jumped between all these structures, which is the likely cause of any warning on its trajectory's energy.", "known_errors": ["Against 15 barriers of small molecules on Ru, Rh, Ir and NiAl, derived from measurements (three are those of functionals that match molecular beams, one of them RPBE), the mean absolute error was 0.41 eV (46% of the mean size) in rev-vdW-DF2, 0.50 (55%) in r²SCAN+rVV10, 0.35 (39%) in optB88-vdW and 0.16 (18%) in RPBE. On average rev-vdW-DF2 put the 7 from the gas 0.56 eV (77%) too low, the 5 splittings on the surface 0.29 eV (31%) too low and the 3 recombinations 0.28 eV (22%) too high. In rev-vdW-DF2, 29 differences between them of over 0.2 eV (0.87 on average) were 58% off, and 86% had the right sign. So rev-vdW-DF2 missed our pass mark (0.2 eV and 25%, with differences under 50% off and 85% right in sign). RPBE met it. Trends between faces are barely tested. No measured case had a halogen, a precursor or a large ligand, or was on Mo or a silicide.", "A random 162 steps were searched again on PET-MAD alone, about three times as hard and from another seed. In rev-vdW-DF2 its top was over 0.1 eV lower (about 14% of a typical barrier) in 24, and that much higher in 11. Only 10 of the lower ones were converged saddles that lead to the products, and those were at most 0.5 eV lower.", "As a test of the program alone, VASP made r²SCAN+rVV10 single points on the same structures for 1099 steps of smaller fragments without spin. Its barriers differed from our DFT code's by a mean 0.004 eV (0.6% of their mean size), and by at most 0.03."], "outcome": "The top is a saddle that was converged on DFT's forces, with a negative curvature along its mode. DFT relaxations from its two sides gave the structures before and after it. Those could stop at 0.05 eV/Å, so either may be a shelf and no true minimum.", "top_above_the_reactants_eV": {"rev-vdW-DF2": 0.52, "r²SCAN+rVV10": 0.59, "optB88-vdW": 0.44, "RPBE": 0.41, "range": "0.18 eV, 37% of their mean size (0.15 eV without RPBE)"}, "reaction_energy_eV": {"rev-vdW-DF2": -0.7, "r²SCAN+rVV10": -0.8, "optB88-vdW": -0.77, "RPBE": -0.77, "range": "0.10 eV, 13% of their mean size (0.10 eV without RPBE)", "signs": "agree"}, "rates": {"about": "By transition-state theory, at kT/h over the highest in free energy of the top and the two sides, with no tunnelling, diffusion or count of equivalent paths. Where two fragments meet, a constant is per site, and is to be multiplied by both coverages. The adsorbate's atoms vibrate harmonically on a rigid slab, with imaginary modes and those under 50 cm⁻¹ raised to that, which understates the entropy of what is loosely bound.", "°C": [200, 300, 400], "forward": {"rev-vdW-DF2_zero_point_change_to_the_top_eV": -0.04, "rev-vdW-DF2_prefactor_over_the_top_at_300_°C_per_s": "1.5e+13", "log10_rate_constant_per_s": {"rev-vdW-DF2": [7.9, 8.9, 9.6], "r²SCAN+rVV10": [7.2, 8.3, 9.0], "optB88-vdW": [8.8, 9.6, 10.2], "RPBE": [9.1, 9.9, 10.4], "range": [1.9, 1.6, 1.4], "range_without_RPBE": [1.6, 1.3, 1.2]}}, "backward": {"rev-vdW-DF2_zero_point_change_to_the_top_eV": 0.0, "rev-vdW-DF2_prefactor_over_the_top_at_300_°C_per_s": "5.5e+12", "log10_rate_constant_per_s": {"rev-vdW-DF2": [-0.3, 2.0, 3.6], "r²SCAN+rVV10": [-2.0, 0.6, 2.4], "optB88-vdW": [-0.1, 2.2, 3.7], "RPBE": [0.2, 2.4, 3.9], "range": [2.2, 1.8, 1.5], "range_without_RPBE": [1.9, 1.6, 1.3]}}}, "in_rev-vdW-DF2": {"apart": {"CF2C(O)CC(CF3)O*": "O to 1 Rh; C to 1 Rh (×3); C to 2 Rh; O to 2 Rh", "F*": "F to 2 Rh", "CF3C(O)CC(CF)O*": "C to 2 Rh (×2); C to 1 Rh; O to 2 Rh"}, "along_the_path": {"before": {"eV_against_the_top_on_the_structures_mesh": -0.21, "parting_C10–F12_Å": 1.44, "bonded": "C to 2 Rh; C to 1 Rh (×2); O to 2 Rh"}, "top": {"eV_against_the_top_on_the_structures_mesh": 0.0, "parting_C10–F12_Å": 1.91, "bonded": "C to 2 Rh; C to 1 Rh (×2); O to 2 Rh; F to 1 Rh"}, "after": {"eV_against_the_top_on_the_structures_mesh": -1.14, "parting_C10–F12_Å": 2.99, "bonded": "C to 2 Rh (×2); C to 1 Rh; O to 2 Rh; F to 2 Rh"}}, "at_the_top": {"bonds_to_the_slab_Å": {"C3–Rh(s)": [2.01, 2.1], "C4–Rh(s)": [2.25], "O5–Rh(s)": [2.08, 2.17], "C10–Rh(s)": [1.92], "F12–Rh(s)": [2.06]}, "own_bonds_Å": {"O1–C2": 1.22, "C2–C3": 1.49, "C3–C4": 1.43, "C4–O5": 1.36, "C4–C6": 1.53, "C6–F7": 1.36, "C6–F8": 1.35, "C6–F9": 1.35, "C2–C10": 1.53, "C10–F11": 1.32}, "bader_charge_e": -1.25, "bader_charges_e": {"O1": -1.02, "C2": 1.04, "C3": -0.21, "C4": 0.53, "O5": -0.97, "C6": 1.78, "F7": -0.64, "F8": -0.63, "F9": -0.61, "C10": 0.67, "F11": -0.62, "F12": -0.56}, "work_function_eV": {"clean": 5.37, "with_it": 5.97}, "d_band_centre_of_the_bonded_atoms_when_clean_eV": -1.69, "largest_move_of_a_slab_atom_Å": 0.17, "wavenumbers_cm-1": "232i 53 56 66 79 96 121 157 170 193 232 270 296 304 329 369 382 430 458 464 499 571 612 660 671 757 775 915 1022 1065 1090 1118 1164 1188 1330 1644", "structure_Å": "O1 0.00 0.00 3.72; C2 -0.29 0.23 2.56; C3 -0.72 -0.83 1.60; C4 -1.44 -2.01 1.95; O5 -1.01 -3.25 1.60; C6 -2.38 -2.07 3.16; F7 -3.40 -2.94 2.96; F8 -2.92 -0.86 3.42; F9 -1.71 -2.48 4.26; C10 -0.04 1.61 1.95; F11 0.36 2.49 2.86; F12 -1.90 2.03 2.07; Rh(s) -2.25 -0.88 0.17; Rh(s) 0.52 -0.87 0.02; Rh(s) -2.33 -3.60 0.04; Rh(s) 0.49 -3.57 0.07; Rh(s) 0.45 1.83 0.11; Rh(s) -2.30 1.83 0.06"}}, "notes": ["Whatever has over nine atoms other than H is in a wider cell than the rest. Each energy is taken against its own cell's clean slab."], "run_times": ["a search for a fragment's poses with the learned potential PET-MAD (137 atoms): 1,431 s on 16 vCPUs (AMD EPYC).", "a search for a step's saddles with the learned potential PET-MAD (137 atoms): 2,150 s on 16 vCPUs (AMD EPYC).", "rev-vdW-DF2 search for a saddle and its ends in our DFT code, with the learned potential PET-MAD choosing the steps (137 atoms): 2,844 s on 16 vCPUs (Intel Xeon).", "rev-vdW-DF2 relaxation of a slab in our DFT code (125 atoms): 209 s on 16 vCPUs (Intel Xeon).", "a run of our DFT code that needed more memory, 2 runs (125 to 137 atoms): 361 to 912 s each on 16 vCPUs (AMD EPYC, Intel Xeon).", "rev-vdW-DF2 single point on a slab in our DFT code, with a search for lower electronic states, 2 runs (125 to 137 atoms): 1,070 to 1,073 s each on 32 vCPUs (Intel Xeon).", "r²SCAN+rVV10 single point on a slab in our DFT code, with a search for lower electronic states, 2 runs (125 to 137 atoms): 561 to 1,046 s each on 16 vCPUs (Intel Xeon).", "optB88-vdW single point on a slab in our DFT code, with a search for lower electronic states, 2 runs (125 to 137 atoms): 151 to 208 s each on 16 vCPUs (AMD EPYC).", "RPBE single point on a slab in our DFT code, with a search for lower electronic states, 2 runs (125 to 137 atoms): 125 to 285 s each on 16 vCPUs (AMD EPYC, Intel Xeon).", "rev-vdW-DF2 single point on a slab in our DFT code, with a search for lower electronic states (125 atoms): 210 s on 16 vCPUs (Intel Xeon).", "searches for saddles and their ends with a learned potential, and not DFT (137 atoms): 17 s on one shared H100.", "rev-vdW-DF2 force constants of an adsorbate by finite differences in our DFT code, 2 runs (137 atoms): 3,228 to 8,179 s each on 16 vCPUs (Intel Xeon)."]}